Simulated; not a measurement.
{"formula": "Sr2Sn", "space_group": "Pnma", "property": "point defect", "of": {"defect": "interstitial Li"}, "method": {"name": "HSE06 supercell at one k-point, with the atoms held where r²SCAN left them after a search in PBEsol, and corrected for its size", "program": "VASP 6.6.1, with our DFT code for the band gap and the permittivities, and pydefect 0.10.1 for the correction"}, "notes": ["Charges from +1 to −1 were calculated, in a supercell of 48 atoms whose images lie 13.2 Å apart. There, at one mean-value k-point, away from Γ, VASP relaxed nine defect structures with PBEsol, and then, with r²SCAN, the best at each charge that the defect held. A relaxation stops, often at its first step in the second functional, once it is predicted to gain under 4 meV more in the first or 8 meV in the second, and that gain is counted. One that runs out of steps may have up to 50 meV left. The size correction (after Kumagai and Oba) uses a static permittivity of 21 to 25 by axis, from our DFT code's perturbation theory with r²SCAN. That functional gives this crystal a direct gap of only 0.52 eV, so the permittivity is a rough one, from a coarse k-mesh that avoids the points of high symmetry.", "Only its likeliest places were calculated, so a lower one may have been missed. Only the nearest neighbours are listed, so longer bonds may be left out.", "A shallow level's depth isn't the hybrid's own, since the model takes its mass and permittivity from the study in r²SCAN."], "caution": "Some of these results are doubtful; see the notes after them.", "structure": {"cell": {"a": 8.462, "b": 5.377, "c": 10.102}, "sites": [["Sr", "4c", 0.0205, 0.25, 0.1793], ["Sr", "4c", 0.1544, 0.25, 0.5745], ["Sn", "4c", 0.2518, 0.25, 0.8941]], "relaxed_in": "r²SCAN", "starting_structure": "a measured one from the Crystallography Open Database"}, "values": {"host_band_gap_eV": 0.59, "stable_charges": [1, 0], "transition_levels": [{"charges": "+1/0", "above_valence_band_eV": 0.59, "below_conduction_band_eV": 0.0, "kind": "shallow donor"}]}, "ground_state": {"method": "r²SCAN", "program": "our DFT code", "energy_above_hull_meV_per_atom": 0, "magnetic_order": "none"}, "notes_on_the_results": {"notes": ["VASP then ran HSE06 on three of the defect's structures and on the perfect cell, with the atoms held. Those are the states that were stable in r²SCAN or might become so, and the hybrid hasn't tested any other charge. The valence-band top is the perfect cell's highest level, moved by r²SCAN's step from its k-point to the true top, and the gap of 0.6 eV is HSE06's by our DFT code. These values leave out spin–orbit coupling, which narrows the ground state's gap by 0.02 eV.", "As the Fermi level rises through the gap, the defect's charge goes from +1 to 0. (+1/0) is shallow: no deeper state of its electron was found, and a hydrogen-like model with a calculated band mass of 0.26 free-electron masses binds it by under 0.01 eV. No negative state was found to be stable in the gap.", "Counting from the valence-band top, the study from r²SCAN's energies, in the same gap, has (+1/0) shallow, under 0.01 eV from the conduction-band bottom by a hydrogen-like model.", "At a charge of +1, it has 2 Sn at 2.66 to 2.97 Å and 3 Sr at 3.00 to 3.09 Å.", "These further numbers aren't settled. Another state at a charge of 0 isn't counted, since some of the charge is in a band. If it is counted, then by HSE06's own states, at +1 and 0, (+1/0) lies 0.20 eV inside the conduction band. The energy of so spread an electron depends on the cell. At its one k-point, the perfect crystal's lowest empty level lies 0.44 eV above the conduction-band bottom, and the electron gains up to 0.07 eV by exchange with itself.", "The remaining notes are on the crystal's structure and ground state.", "Learned potentials relaxed some other structures of this formula and put them higher, and DFT didn't calculate them, so one may still be lower.", "At its size, the gap in r²SCAN is typically 20 to 40% too narrow, by our tests, and can be under half the real one."], "on_the_method": {"known_error": "This sort of defect wasn't checked systematically, but donors' levels deeper than 0.1 eV were 0.3 eV from measured ones on average, and anion vacancies' 0.5 eV."}}, "run_times": {"this_property": ["Our DFT code, r²SCAN single point, 2 runs (12 atoms): 14 s (24 k-points) and 25 s (90 k-points) on 4 vCPUs (Intel Xeon).", "Our DFT code, HSE06 single point with band energies (12 atoms, 32 k-points, bands at 2 k-points): 91 s on 32 vCPUs (AMD EPYC).", "Our DFT code, r²SCAN single point with band energies (12 atoms, 54 k-points, bands at 4 k-points): 20 s on 4 vCPUs (Intel Xeon).", "Our DFT code, r²SCAN DFPT permittivity and Born charges with their ground state (12 atoms, 24 k-points): 2.7 min on 16 vCPUs (AMD EPYC).", "Our DFT code, r²SCAN DFPT Γ-point phonons with their ground state (12 atoms, 24 k-points): 6.1 min on 16 vCPUs (AMD EPYC).", "pydefect, finite-size charge corrections, 10 runs: 2 to 3 s each on 4 vCPUs (AMD EPYC), summing to 24 s.", "Its runs, timed or not, include those on the perfect crystal, and the semilocal search for the defect's structures."]}}